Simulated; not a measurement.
{"formula": "GaMo4S8", "space_group": "F-43m", "property": "relaxed structure and ground state", "method": {"name": "r²SCANh", "program": "dft", "in_general": "The crystal is relaxed with density functional theory in a plane-wave PAW code, using r²SCANh, a hybrid of r²SCAN with a tenth of exact exchange, with spin. DFT starts from a learned potential's guess (PET-MAD or PET-OMat) where that lies near the starting structure, and from the starting structure too where the guess goes far. A few collinear magnetic orders are tried wherever a moment survives, and the relaxation keeps the starting symmetry unless such an order lowers it. All this is at 0 K, for perfectly ordered crystals, without zero-point energy, spin–orbit coupling, a Hubbard U or long-range dispersion forces. Here r²SCAN relaxes each crystal first and searches its magnetic orders. r²SCANh then relaxes it again on a coarser k-mesh, and its energy is corrected to the usual mesh by the change that r²SCAN shows between the two. That leaves an error of about 2 meV per atom in an insulator, and up to 20 in a metal. Where both functionals give a crystal no moments and a gap of over 0.15 eV, and r²SCAN shows that the coarser mesh displaces its structure, that is corrected in the same way."}, "values": {"volume_Å3_per_atom": 17.93, "density_g_per_cm3": 5.06, "formation_energy_eV_per_atom": -0.949, "band_gap_eV": 0.81, "least_direct_gap_eV": 0.85, "magnetic_order": "ferromagnetic", "net_spin_moment_μB_per_formula_unit": 1.0, "largest_atomic_spin_moment_μB": 0.19}, "structure": {"cell": {"a": 9.769}, "sites": [["Ga", "4a", 0, 0, 0], ["Mo", "16e", 0.3986, 0.3986, 0.3986], ["S", "16e", 0.135, 0.135, 0.135], ["S", "16e", 0.633, 0.633, 0.633]], "relaxed_in": "r²SCANh", "starting_structure": "a measured one from the Crystallography Open Database", "before_relaxation": {"space_group": "F-43m", "cell": {"a": 9.74}, "sites": [["Ga", "4a", 0, 0, 0], ["Mo", "16e", 0.3974, 0.3974, 0.3974], ["S", "16e", 0.135, 0.135, 0.135], ["S", "16e", 0.6343, 0.6343, 0.6343]]}}, "measured": ["Measured at an unlisted temperature: a = 9.740 Å (Journal of Solid State Chemistry, 1984; COD 1008242). The relaxed volume is 0.9% larger. In the measured cell, the relaxed fractional coordinates put every atom within 0.03 Å of its measured place."], "notes_on_the_results": {"notes": ["Relaxed GaMo₄S₈: space group F-43m, 13 atoms in the primitive cell, 17.93 Å³ per atom, 5.06 g/cm³", "Neighbours: Ga has 4 S at 2.28 Å [GaS₄ tetrahedron]. Mo has 6 S (3 at 2.33 and 3 at 2.62 Å) and 3 Mo at 2.80 Å [MoS₆ octahedron, uneven bonds, angles 75 to 104°]. S1 has 1 Ga at 2.28 Å and 3 Mo at 2.62 Å. S2 has 3 Mo at 2.33 Å.", "Formation energy: −0.949 eV per atom, from α-Ga (space group Cmce), bcc Mo (space group Im-3m) and orthorhombic S₈ (space group Fddd).", "Magnetism: undecided, since r²SCANh can't rank its best parallel and opposed orders. The results here are for the one that is ferromagnetic, with a net moment of 1.00 μB per formula unit (μ₀M = 0.050 T). The moments within atomic spheres, whose radii are about 0.4 of each atom's shortest bond and so grow with it, are Mo 0.18 μB. r²SCAN searched the magnetic orders from 20 collinear starts, and its best with opposed spins was then relaxed in r²SCANh too. In r²SCANh that lies 0.5 meV per Mo above parallel spins, which is too little to rank them. In r²SCAN itself, the best order with opposed spins lies 0.7 meV per Mo above parallel spins.", "This order strains the crystal by up to 0.9% and shifts atoms by up to 0.04 Å, which is averaged out in the structure above. Before that averaging, half of Mo has 6 S (2 at 2.32, 1 at 2.34 and 3 at 2.61 Å) and half has 6 S at 2.33 to 2.64 Å.", "r²SCAN had relaxed the crystal to 18.04 Å³ per atom.", "Band gap (r²SCANh): 0.81 eV, indirect, from X to W. Both edges belong to the minority spin. The least direct gap within one spin is 0.85 eV, at W. On this structure r²SCAN's gap is 0.21 eV, from X to Γ, and its least direct gap within one spin is 0.27 eV."]}, "run_times": {"this_calculation": ["r²SCAN single point, 24 runs: from 7 s (13 atoms, 5×5×5 k-mesh, light settings) to 49 s (26 atoms, 72 k-points, spin-polarised, light settings) on 4 vCPUs, summing to 9.3 min.", "r²SCAN single point, 8 runs (spin-polarised): from 13 s (13 atoms, 192 k-points) to 26 s (26 atoms, 96 k-points) on 16 vCPUs (AMD EPYC), summing to 2.2 min.", "r²SCAN relaxation, 2 runs (13 atoms, spin-polarised): 14 s (6×6×6 k-mesh, 5 steps) and 54 s (200 k-points, 11 steps) on 16 vCPUs (AMD EPYC).", "r²SCAN relaxation (13 atoms, 192 k-points, spin-polarised, 2 steps): 29 s on 4 vCPUs (AMD EPYC 9R45).", "r²SCANh single point, 2 runs (13 atoms, spin-polarised): 16 s (3×3×3 k-mesh) and 76 s (4×4×4 k-mesh) on 16 vCPUs (AMD EPYC).", "r²SCANh single point (26 atoms, 32 k-points, spin-polarised): 93 s on 32 vCPUs (AMD EPYC).", "PBEsol+U single point, 5 runs (spin-polarised): from 7 s (13 atoms, 16 k-points) to 13 s (26 atoms, 8 k-points) on 4 vCPUs, summing to 47 s.", "PBEsol+U search for the lowest filling of the orbitals, 2 runs (spin-polarised, light settings): 46 s (13 atoms, 16 k-points) and 5.4 min (26 atoms, 8 k-points) on 4 vCPUs (AMD EPYC).", "r²SCANh single point, 4 runs (13 atoms): from 36 s (4×4×4 k-mesh) to 2.4 min (4×4×4 k-mesh, spin-polarised) on 16 vCPUs, summing to 5.2 min.", "r²SCANh single point (26 atoms, 32 k-points, spin-polarised): 8.9 min on 32 vCPUs (Intel Xeon).", "r²SCANh relaxation (13 atoms, 4×4×4 k-mesh, spin-polarised, 6 steps): 2.4 min on 16 vCPUs (AMD EPYC).", "r²SCANh relaxation (26 atoms, 32 k-points, spin-polarised, 6 steps): 4.5 min on 32 vCPUs (Intel Xeon).", "r²SCAN single point with band energies, 2 runs (13 atoms, 192 k-points, spin-polarised): 11 s (bands at 13 k-points) and 20 s (bands at 95 k-points) on 16 vCPUs (AMD EPYC).", "r²SCANh single point with band energies, 2 runs (13 atoms, 3×3×3 k-mesh, spin-polarised): 53 s (bands at 4 k-points) and 63 s (bands at 5 k-points) on 16 vCPUs (Intel Xeon).", "Together these used 13 vCPU-hours."]}}